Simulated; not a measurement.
{"material": "amorphous SiO₂/largely crystalline HfO₂ with an oxide layer of Ti, at 10.9×10¹⁴ cations/cm²", "family": "thinner and thicker dipole layers between amorphous silica and largely crystalline hafnia", "design": {"dopant": "Ti", "codopant": null, "share": 50, "cations": 12}, "added_cations_1e14_per_cm2": {"Ti": 10.88}, "method": "Learned potentials made this structure. NEP89 quenched the two films, and PET-MAD relaxed them, and then, with every mass set to 25 u, melted the middle of the stack at 5000 K, held it at 3200 K for 4.5 ps, cooled it to 1400 K in 9 ps and then to 100 K, and relaxed it. r²SCAN at 500 eV (PAW, Γ point, dipole correction) then relaxed it for up to 12 steps, towards 0.12 eV/Å. Atoms tagged 0 stayed where the potentials put them, and those tagged 2 moved as one body. The undoped stacks' and crystalline oxides' values were calculated beforehand in the DFT code, with the same PAW files. A threshold shift is the vacuum step of a blank, which is the same stack with a layer of HfO₂, less this stack's. The blank's layer has as many cations as this one. What HSE06 adds to the blank is taken from a blank with eight. No cell was tested for whether bonds still join the silica to the hafnia.", "check_against_measurements": "At this dose the method failed its check. With La, Al and Y, mean shifts from the blank were 0.37 V off, where predicting no shift gives 0.29, though the three came out in the measured order. From the stack with no layer, which wasn't the check's zero, they were 0.20 V off. The measured values were interpolated or scaled from other doses, and the other elements and quantities are unchecked at this one. Measured with Ti alone, in other stacks: about +0.25 V for 1 nm of its oxide (Maeng et al., Applied Physics Letters 96, 082905, 2010).", "limits": "There is no silicon channel, gate metal or fixed charge, and the layer was put at the interface by hand. The potentials have no explicit long-range electrostatics. PET-MAD's energies favour large dipoles more than r²SCAN's do, so it probably exaggerates differences between layers. The slab's free faces can set its gap. The melt's height is fixed by an assumed volume for each oxide, which the added thickness mostly repeats.", "note": "This is one small glass. Its step scatters from glass to glass by 0.6 to 1.2 V, depending on the layer, so only the mean of many is a prediction. A state's shares are as the DFT code divides it among the atoms, and another division would give other shares.", "zero_of_the_shifts": "The blank only adds HfO₂ to HfO₂, which should shift nothing, yet its vacuum step lies 0.41 ± 0.05 V from that of the stack with no layer, for an unknown cause. So the zero of these shifts is unsure by about that much, and those from the blank were mostly more negative than the measured ones. This layer's mean shift is negative from the blank and positive from the stack with no layer, so the calculation doesn't show which way it moves a threshold.", "threshold_shift_of_all_cells_V": {"mean": -0.198, "standard_error": 0.073, "cells": 126, "mean_from_the_stack_with_no_layer": 0.211}, "r2SCAN": {"vacuum_step_hafnia_less_silica_eV": -1.864, "slab_gap_eV": 3.385, "highest_filled_state_shares": {"Si": 0.0, "O": 0.94, "Hf": 0.02, "Ti": 0.04}, "lowest_empty_state_shares": {"Si": 0.0, "O": 0.18, "Hf": 0.03, "Ti": 0.78}, "threshold_shift_V": 0.281, "largest_force_left_eV_per_angstrom": 0.09, "dopants": {"Ti": {"effective_coordination_number": 4.31, "oxygen_bond_angstrom": 1.857, "share_of_its_oxygens_on_Si": 0.24, "share_of_its_oxygens_on_Hf": 0.56}}, "Si_O_Si_bridges": 42, "oxygens_on_one_Si": 12, "O_O_bonds": 0}, "structure_from_the_learned_potentials": {"cell_angstrom": [10.5, 10.5, 30.0], "elements": "Si Si O O O O O Si O O Si O O O Si O O O Si O O Si Si O O O O Si O O O O Si O Si O Si O Si O O O O O Si O Si Si Si O O Si Si O O O O O O Si O O O O O Si O Si Si O Si O O O O Hf O Hf Hf Hf O O O O O O Hf Hf Hf O O O Hf Hf Hf O O O O O Hf O O O O Hf Hf O O Hf O Hf O O O Hf Hf O O O Hf Hf O O Hf O Hf Hf O Hf O Hf O O O O O O O O O O O O O Ti O Ti Ti O Ti Ti O O O O O O O Ti O O O Ti Ti O O O Ti Ti O O O O O O O O Ti Ti", "tags": "000111010100000011001001000110110001111011011111100000000101101100010110222122122112112112122112112122221111222212121212121111222122111111112222111111111111111111111111111111111111", "positions_angstrom": [[7.484, 8.54, 6.142], [7.099, 0.85, 6.131], [1.597, 6.34, 5.8], [7.36, 2.931, 13.947], [5.457, 3.406, 11.631], [8.75, 0.099, 11.5], [4.735, 9.194, 8.809], [1.486, 7.855, 11.052], [6.748, 2.186, 5.264], [8.04, 5.061, 15.355], [2.865, 2.581, 6.267], [6.34, 3.605, 7.375], [8.898, 7.745, 6.189], [1.711, 3.65, 5.83], [1.023, 4.974, 6.441], [5.766, 0.5, 7.03], [1.012, 5.933, 14.167], [5.754, 7.62, 13.451], [5.43, 6.338, 5.906], [4.28, 2.982, 5.627], [6.37, 4.926, 9.74], [6.027, 9.98, 8.281], [9.657, 0.68, 7.961], [9.991, 4.619, 9.716], [5.428, 6.012, 7.521], [2.886, 7.628, 7.757], [1.308, 4.886, 8.043], [4.973, 6.235, 13.225], [1.331, 6.402, 10.344], [9.919, 5.189, 6.25], [6.785, 0.077, 9.591], [1.69, 10.268, 13.95], [6.574, 5.019, 8.158], [10.076, 2.051, 8.755], [5.82, 3.424, 5.834], [1.546, 2.976, 10.142], [6.769, 4.169, 14.812], [0.94, 1.054, 18.935], [2.16, 7.11, 14.058], [6.456, 7.503, 5.476], [6.209, 0.598, 12.036], [8.381, 7.038, 13.281], [7.07, 8.876, 7.69], [2.002, 7.76, 12.566], [5.077, 4.67, 10.693], [4.755, 5.945, 11.63], [7.224, 8.174, 13.1], [7.201, 10.216, 11.125], [10.1, 10.071, 10.728], [3.097, 2.569, 7.867], [2.08, 8.963, 5.671], [1.762, 10.338, 6.501], [2.645, 7.499, 6.152], [8.332, 1.097, 7.151], [2.472, 10.2, 7.945], [7.482, 9.965, 5.33], [10.321, 6.966, 8.2], [2.541, 8.713, 10.156], [4.007, 6.961, 5.463], [0.487, 5.766, 9.136], [0.831, 0.474, 11.265], [2.395, 1.121, 5.746], [9.683, 10.078, 9.148], [3.802, 4.274, 9.774], [0.201, 0.15, 6.83], [9.241, 6.435, 7.079], [7.943, 5.784, 7.77], [10.401, 3.05, 9.996], [3.154, 8.936, 8.679], [0.009, 8.539, 11.049], [3.016, 2.88, 9.445], [5.884, 4.93, 5.178], [5.583, 4.192, 22.805], [5.586, 7.692, 22.799], [8.111, 0.698, 23.0], [10.485, 7.818, 20.652], [8.108, 7.696, 22.997], [4.327, 0.692, 24.383], [2.589, 2.216, 19.26], [9.576, 4.194, 24.395], [2.857, 7.689, 22.99], [3.493, 1.561, 12.85], [9.141, 1.194, 14.99], [0.336, 0.705, 22.801], [1.441, 7.938, 19.134], [1.406, 5.965, 21.048], [4.328, 4.19, 24.388], [8.012, 2.487, 19.418], [10.076, 0.911, 17.157], [5.617, 2.444, 24.763], [5.88, 5.065, 13.81], [0.332, 4.192, 22.812], [9.577, 7.695, 24.384], [5.34, 7.559, 20.641], [0.306, 4.157, 20.731], [3.177, 2.438, 24.817], [3.584, 5.32, 17.568], [9.285, 6.186, 20.77], [0.368, 9.447, 24.746], [6.652, 9.58, 20.864], [1.745, 9.443, 23.278], [0.335, 7.691, 22.801], [2.861, 0.695, 22.992], [3.178, 9.44, 24.804], [9.333, 8.153, 18.756], [10.419, 0.676, 20.717], [5.395, 4.147, 20.759], [3.587, 10.193, 16.545], [8.427, 5.95, 24.816], [9.58, 0.696, 24.386], [5.588, 0.702, 22.804], [1.741, 2.442, 23.291], [6.899, 7.474, 19.36], [5.616, 9.443, 24.75], [3.818, 2.444, 17.642], [6.993, 5.944, 23.288], [9.192, 2.54, 13.252], [8.108, 4.195, 23.009], [0.184, 4.073, 16.043], [3.178, 5.945, 24.814], [5.307, 0.699, 20.681], [6.995, 9.447, 23.287], [1.774, 4.064, 19.265], [8.39, 10.078, 16.94], [7.653, 9.45, 18.956], [6.683, 2.37, 21.19], [4.326, 7.689, 24.378], [1.74, 5.939, 23.291], [8.43, 9.446, 24.815], [2.51, 6.07, 19.081], [0.367, 5.947, 24.762], [6.993, 2.446, 23.293], [4.152, 2.533, 20.571], [0.547, 9.45, 17.013], [6.361, 1.156, 18.977], [8.302, 5.836, 17.772], [4.151, 5.69, 20.447], [6.615, 5.888, 21.219], [9.426, 9.432, 21.017], [1.458, 2.388, 21.157], [8.429, 2.445, 24.822], [5.616, 5.944, 24.755], [0.369, 2.442, 24.765], [2.857, 4.191, 23.006], [5.926, 9.432, 17.901], [9.327, 6.03, 14.441], [6.097, 0.9, 15.966], [1.136, 4.047, 14.586], [2.902, 9.246, 19.81], [0.81, 2.418, 13.558], [4.028, 3.91, 16.548], [7.893, 5.858, 19.573], [7.524, 9.406, 14.1], [5.786, 3.826, 16.051], [6.783, 4.217, 19.309], [4.169, 9.312, 21.135], [8.981, 2.678, 17.527], [9.355, 4.251, 19.316], [1.234, 1.185, 16.177], [1.754, 1.031, 12.786], [9.719, 7.159, 15.844], [2.035, 8.091, 15.309], [2.838, 3.826, 15.158], [1.956, 9.993, 15.8], [9.575, 4.621, 17.464], [3.7, 0.346, 19.231], [9.408, 2.444, 20.93], [9.762, 4.377, 13.559], [5.057, 0.395, 17.374], [7.664, 0.178, 15.38], [3.584, 6.333, 14.019], [7.124, 8.652, 11.536], [0.561, 5.947, 17.938], [9.555, 2.657, 11.305], [8.95, 0.613, 19.174], [3.884, 1.669, 10.134], [1.508, 9.55, 21.095], [3.865, 7.776, 19.203], [10.485, 7.694, 17.398], [4.826, 1.734, 11.689]]}, "structure_after_r2SCAN": {"cell_angstrom": [10.5, 10.5, 30.0], "elements": "Si Si O O O O O Si O O Si O O O Si O O O Si O O Si Si O O O O Si O O O O Si O Si O Si O Si O O O O O Si O Si Si Si O O Si Si O O O O O O Si O O O O O Si O Si Si O Si O O O O Hf O Hf Hf Hf O O O O O O Hf Hf Hf O O O Hf Hf Hf O O O O O Hf O O O O Hf Hf O O Hf O Hf O O O Hf Hf O O O Hf Hf O O Hf O Hf Hf O Hf O Hf O O O O O O O O O O O O O Ti O Ti Ti O Ti Ti O O O O O O O Ti O O O Ti Ti O O O Ti Ti O O O O O O O O Ti Ti", "tags": "000111010100000011001001000110110001111011011111100000000101101100010110222122122112112112122112112122221111222212121212121111222122111111112222111111111111111111111111111111111111", "positions_angstrom": [[7.484, 8.54, 6.142], [7.099, 0.85, 6.131], [1.597, 6.34, 5.8], [7.254, 2.832, 13.788], [5.385, 3.373, 11.602], [8.734, 0.056, 11.503], [4.735, 9.194, 8.809], [1.478, 7.828, 11.03], [6.748, 2.186, 5.264], [7.98, 4.9, 15.214], [2.865, 2.581, 6.267], [6.34, 3.605, 7.375], [8.898, 7.745, 6.189], [1.711, 3.65, 5.83], [1.023, 4.974, 6.441], [5.766, 0.5, 7.03], [0.927, 5.786, 14.009], [5.667, 7.582, 13.328], [5.43, 6.338, 5.906], [4.28, 2.982, 5.627], [6.346, 4.919, 9.74], [6.027, 9.98, 8.281], [9.657, 0.68, 7.961], [9.972, 4.621, 9.71], [5.428, 6.012, 7.521], [2.886, 7.628, 7.757], [1.308, 4.886, 8.043], [4.883, 6.188, 13.164], [1.334, 6.377, 10.329], [9.919, 5.189, 6.25], [6.778, 0.105, 9.58], [1.618, 10.115, 13.801], [6.574, 5.019, 8.158], [10.076, 2.051, 8.755], [5.82, 3.424, 5.834], [1.523, 2.984, 10.154], [6.674, 4.059, 14.67], [0.752, 0.886, 18.748], [2.064, 6.978, 14.003], [6.456, 7.503, 5.476], [6.2, 0.543, 12.043], [8.26, 6.838, 13.066], [7.07, 8.876, 7.69], [1.984, 7.687, 12.54], [5.032, 4.641, 10.657], [4.633, 5.903, 11.58], [7.163, 8.038, 12.941], [7.179, 10.185, 11.099], [10.079, 10.036, 10.698], [3.097, 2.569, 7.867], [2.08, 8.963, 5.671], [1.762, 10.338, 6.501], [2.645, 7.499, 6.152], [8.332, 1.097, 7.151], [2.472, 10.2, 7.945], [7.482, 9.965, 5.33], [10.321, 6.966, 8.2], [2.536, 8.703, 10.156], [4.007, 6.961, 5.463], [0.476, 5.758, 9.128], [0.816, 0.454, 11.176], [2.395, 1.121, 5.746], [9.644, 10.06, 9.129], [3.776, 4.25, 9.724], [0.201, 0.15, 6.83], [9.241, 6.435, 7.079], [7.943, 5.784, 7.77], [10.381, 3.053, 9.98], [3.154, 8.936, 8.679], [-0.003, 8.51, 11.035], [2.986, 2.859, 9.441], [5.884, 4.93, 5.178], [5.379, 3.976, 22.602], [5.381, 7.476, 22.595], [7.906, 0.482, 22.796], [10.3, 7.614, 20.438], [7.903, 7.48, 22.793], [4.122, 0.476, 24.179], [2.426, 2.018, 19.034], [9.372, 3.978, 24.191], [2.652, 7.473, 22.786], [3.48, 1.49, 12.862], [9.006, 1.051, 14.876], [0.132, 0.489, 22.597], [1.293, 7.745, 18.926], [1.206, 5.755, 20.841], [4.124, 3.974, 24.184], [7.835, 2.289, 19.228], [9.914, 0.742, 16.985], [5.412, 2.228, 24.559], [5.82, 5.028, 13.714], [0.128, 3.976, 22.608], [9.372, 7.479, 24.18], [5.171, 7.362, 20.431], [0.141, 3.927, 20.526], [2.973, 2.222, 24.613], [3.41, 5.125, 17.374], [9.068, 6.031, 20.584], [0.164, 9.231, 24.542], [6.459, 9.37, 20.647], [1.54, 9.227, 23.074], [0.13, 7.475, 22.597], [2.656, 0.479, 22.788], [2.973, 9.224, 24.6], [9.189, 7.964, 18.533], [10.232, 0.47, 20.518], [5.205, 3.94, 20.558], [3.428, 10.027, 16.386], [8.222, 5.734, 24.612], [9.376, 0.48, 24.182], [5.383, 0.486, 22.6], [1.536, 2.226, 23.087], [6.724, 7.275, 19.159], [5.412, 9.227, 24.546], [3.674, 2.258, 17.44], [6.788, 5.728, 23.084], [9.086, 2.376, 13.138], [7.904, 3.979, 22.805], [0.111, 3.906, 15.918], [2.974, 5.729, 24.61], [5.126, 0.5, 20.479], [6.791, 9.231, 23.083], [1.608, 3.856, 19.071], [8.222, 9.916, 16.771], [7.49, 9.228, 18.742], [6.494, 2.159, 20.99], [4.121, 7.473, 24.174], [1.536, 5.723, 23.087], [8.225, 9.23, 24.611], [2.341, 5.863, 18.889], [0.162, 5.731, 24.558], [6.788, 2.23, 23.089], [3.967, 2.33, 20.36], [0.369, 9.33, 16.857], [6.166, 0.97, 18.772], [8.116, 5.644, 17.591], [3.963, 5.479, 20.245], [6.418, 5.677, 21.016], [9.245, 9.218, 20.823], [1.283, 2.168, 20.957], [8.224, 2.229, 24.618], [5.412, 5.728, 24.551], [0.164, 2.226, 24.561], [2.652, 3.975, 22.802], [5.759, 9.238, 17.691], [9.231, 5.873, 14.249], [5.932, 0.721, 15.756], [1.038, 3.897, 14.444], [2.733, 9.041, 19.615], [0.699, 2.251, 13.474], [3.908, 3.734, 16.361], [7.709, 5.642, 19.389], [7.552, 9.225, 13.953], [5.68, 3.682, 15.89], [6.593, 4.005, 19.114], [3.984, 9.104, 20.947], [8.83, 2.511, 17.362], [9.169, 4.077, 19.149], [1.097, 1.042, 16.036], [1.746, 0.947, 12.708], [9.604, 6.984, 15.666], [1.827, 7.909, 15.279], [2.765, 3.674, 14.939], [1.801, 9.861, 15.656], [9.411, 4.453, 17.28], [3.526, 0.146, 19.045], [9.231, 2.242, 20.735], [9.688, 4.21, 13.443], [4.923, 0.227, 17.179], [7.53, 0.02, 15.213], [3.522, 6.264, 14.013], [7.086, 8.598, 11.405], [0.372, 5.766, 17.787], [9.48, 2.611, 11.227], [8.757, 0.413, 18.999], [3.823, 1.637, 10.153], [1.324, 9.342, 20.888], [3.706, 7.575, 19.004], [10.387, 7.537, 17.196], [4.801, 1.689, 11.685]]}, "run_times": ["melt and quench of 2 cells with the learned potential PET-MAD, 64 runs (180 atoms): 2,387 to 5,662 s each on 4 vCPUs (AMD EPYC, Intel Xeon).", "r²SCAN relaxation, 128 runs (180 atoms): 97 to 650 s each on 16 vCPUs (AMD EPYC, Intel Xeon).", "HSE06 single point, 4 runs (180 atoms): 464 to 600 s each on 16 vCPUs (AMD EPYC)."]}